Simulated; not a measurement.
{"formula": "CdIn2Se4", "space_group": "I-4", "property": "dielectric response", "method": {"name": "r²SCAN perturbation theory for the field, and r²SCAN+rVV10 finite displacements for the vibrations, at 0 K", "program": "dft", "known_error": "In our tests against measurements, in r²SCAN, electronic permittivities of main-group and closed-shell compounds were typically 4% too high (65 crystals), and static ones under 20 were 4% off (85, mostly measured at room temperature)."}, "notes": ["In our tests on crystals that have gaps under 1.5 eV and no Pb or Bi, the electronic permittivity was up to 40% off.", "The indices and the reflectance, at normal incidence, hold well below the gap and above the vibrations, and the polarisability is by Clausius and Mossotti's relation. A single permittivity is a mean over directions, and the single index and the reflectance follow from the mean electronic permittivity. The principal indices are listed lowest first, and the birefringence is their spread.", "Tensors have x along a and y in the plane of a and b, and a Born tensor is that of the atom at its site's listed position, with a row for each direction of the field. An element's sites are numbered in the structure's order.", "The listed frequencies are harmonic, at Γ and transverse, with each degenerate set given once. Stability away from Γ wasn't calculated.", "The static permittivity is for a cell that keeps its shape, so it leaves out any part from a piezoelectric strain.", "The remaining notes are on the crystal's structure and ground state.", "The gap in r²SCAN+rVV10 is typically 20 to 30% too narrow, by our tests."], "caution": "Some of these results are doubtful; see the notes after them.", "structure": {"cell": {"a": 5.881, "c": 11.56}, "sites": [["Cd", "2a", 0, 0, 0], ["In", "2b", 0, 0, 0.5], ["In", "2c", 0, 0.5, 0.25], ["Se", "8g", 0.2245, 0.2673, 0.6377]], "relaxed_in": "r²SCAN+rVV10", "starting_structure": "a calculated one from the Materials Project"}, "values": {"static_permittivity": 10.1, "electronic_permittivity": 6.71, "ionic_permittivity": 3.36, "refractive_index": 2.59, "principal_refractive_indices": [2.587, 2.587, 2.598], "birefringence": 0.011, "reflectance_below_the_gap": 0.196, "electronic_polarisability_Å3_per_formula_unit": 31.3, "static_permittivity_tensor": [[9.89, 0, 0], [0, 9.89, 0], [0, 0, 10.4]], "electronic_permittivity_tensor": [[6.69, 0, 0], [0, 6.69, 0], [0, 0, 6.75]], "born_charges_e": [{"site": "Cd", "mean": 2.23, "tensor": [[2.31, -0.38, 0], [0.38, 2.31, 0], [0, 0, 2.07]]}, {"site": "In1", "mean": 2.8, "tensor": [[2.78, 0.62, 0], [-0.62, 2.78, 0], [0, 0, 2.85]]}, {"site": "In2", "mean": 2.79, "tensor": [[2.64, -0.19, 0], [0.19, 2.64, 0], [0, 0, 3.09]]}, {"site": "Se", "mean": -1.96, "tensor": [[-2.06, -0.41, -0.51], [-0.39, -1.81, 0.37], [-0.5, 0.41, -2.0]]}], "infrared_active_frequencies_cm-1": [58, 63, 76, 94, 163, 178, 188, 198, 210, 220], "permittivity_that_each_adds": [0.31, 0.01, 0.04, 0.34, 0.63, 0.38, 0.4, 1.03, 0.12, 0.11], "other_optical_frequencies_cm-1": [132, 174, 190], "highest_polar_longitudinal_frequency_cm-1": 233}, "ground_state": {"method": "r²SCAN+rVV10", "program": "dft", "energy_above_hull_meV_per_atom": 0, "magnetic_order": "none"}, "notes_on_the_results": {"notes": ["The least direct gap is only 1.40 eV in r²SCAN+rVV10, whose gaps are usually too narrow, so the electronic permittivity and the figures that grow with it may be too large. In our tests r²SCAN's ε∞ was 7% above measurement in GaAs, but 29% in Cu₂O, whose band edge has d states.", "Of the 3.36 that the ions add to the mean permittivity, 1.03 comes from the vibration at 198 cm⁻¹ (kinetic energy 53% Se and 47% In), 0.63 from that at 163 cm⁻¹ (56% Se and 38% Cd) and 0.40 from that at 188 cm⁻¹ (70% Se and 30% In). The lowest vibration that adds 0.1 or more is at 58 cm⁻¹ (42% Se, 33% Cd and 25% In), and adds 0.31. The polar vibrations' mean frequency, weighted by what each adds and taken over inverse squares, is 124 cm⁻¹.", "The lowest optical vibration's kinetic energy is 42% Se, 33% Cd and 25% In, and the highest one's 64% Se and 35% In."]}, "run_times": {"this_property": ["r²SCAN+rVV10 finite-difference Γ-point phonons with their ground state (7 atoms, 128 k-points): 4.5 min on 4 vCPUs (Intel Xeon 6975P-C).", "r²SCAN DFPT permittivity and Born charges with their ground state (7 atoms, 128 k-points, 432-point k-mesh for the density and further k-points of its own for the field's response): 7.6 min on 4 vCPUs (AMD EPYC 7R43).", "Together these used 48 vCPU-minutes."]}}